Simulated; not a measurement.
{"formula": "Rb3Ce(BO3)2", "space_group": "P-3m1", "property": "band gap", "method": {"name": "HSE06, without phonons or spin–orbit coupling", "program": "dft", "known_error": "We have no test on such magnets, and in our tests on 44 magnetic insulators of 3d metals HSE06 missed the measured gap by 0.7 eV on average."}, "notes": ["The remaining notes are on the crystal's structure and ground state.", "r²SCAN+U can choose the wrong magnetic order, or give one to a crystal that really has none."], "caution": "The crystal's structure or ground state is in some doubt; see the notes after the results.", "structure": {"cell": {"a": 5.745, "c": 7.158}, "sites": [["Rb", "1a", 0, 0, 0], ["Rb", "2d", "1/3", "2/3", 0.2497], ["Ce", "1b", 0, 0, 0.5], ["B", "2d", "1/3", "2/3", 0.7001], ["O", "6i", 0.1939, 0.8061, 0.6994]], "relaxed_in": "r²SCAN+U (U = 1 eV on Ce)", "starting_structure": "a calculated one from the Alexandria database"}, "values": {"band_gap_eV": 2.82, "gap_type": "direct", "valence_top_at": "Γ", "conduction_bottom_at": "Γ", "least_direct_gap_eV": 2.82, "sizes_of_the_largest_moments_within_atomic_spheres_μB": {"Ce": 0.94}}, "ground_state": {"method": "r²SCAN+U", "program": "dft", "energy_above_hull_meV_per_atom": 0, "band_gap_eV": 1.29, "magnetic_order": "ferromagnetic", "kind_of_order_is_decided_in_this_method": false}, "notes_on_the_results": {"notes": ["Both edges belong to the majority spin.", "The valence bands are as high at K, to within 0.01 eV.", "The remaining notes are on the crystal's structure and ground state.", "The magnetic order is undecided, since the lowest states are too close to rank with confidence."]}, "run_times": {"this_property": ["HSE06 single point with band energies (12 atoms, 36 k-points, bands at 3 k-points, spin-polarised): 66 s on 16 vCPUs (Intel Xeon)."]}}